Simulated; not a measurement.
{"formula": "TbCuW2O8", "space_group": "P-1", "property": "quasiparticle band gap", "method": {"name": "G₀W₀ from r²SCAN with our DFT code's correction for the incomplete basis, without phonons or spin–orbit coupling, but for the values that name the coupling", "program": "Our DFT code, with the basis correction from", "known_error": "In our tests on 40 compounds of Cu, G₀W₀ from r²SCAN with the basis correction and the self-energy's diagonal alone missed 26 measured band gaps by 0.3 eV on average (by 14% in the median) and by 0.8 at worst, and was too wide in 6 and too narrow in 20. It lay from 0.19 eV below to 0.78 eV above the 14 measured optical gaps, which excitons can lower, and differed from them by 7% in the median. Spin–orbit coupling was included in those tests."}, "notes": ["Spin–orbit coupling on W can narrow the gap by tenths of an eV or more where its p or d states form a band edge, above all a degenerate one.", "Excitons absorb light below this gap: by some tens of meV in a covalent semiconductor, by up to several tenths of an eV in an oxide, and by 1 to 4 eV where molecular ions or separate groups, such as NO₂⁻ or VO₄³⁻, hold them.", "Coordinates of k are in the reciprocal axes of the conventional cell.", "The remaining notes are on the crystal's structure and ground state.", "Tb is calculated as trivalent, with its 4f electrons held in the core, so their moment and levels are left out. Its PAW file is pslibrary's, regenerated with an added f projector that was set by agreement with VASP.", "The ground state's values with spin–orbit coupling are our DFT code's without it, plus the changes that VASP finds in r²SCAN, since our DFT code can't add it with our PAW files that hold 4f electrons in the core."], "caution": "Some of these results are doubtful; see the notes after them.", "structure": {"cell": {"a": 6.981, "b": 7.255, "c": 7.339, "alpha": 114.51, "beta": 115.66, "gamma": 90.69}, "sites": [["Tb", "2i", 0.1757, 0.2849, 0.4507], ["Cu", "2i", 0.2732, 0.6851, 0.0642], ["W", "2i", 0.2526, 0.2962, 0.0196], ["W", "2i", 0.3513, 0.8914, 0.7034], ["O", "2i", 0.0311, 0.3073, 0.0862], ["O", "2i", 0.1345, 0.9833, 0.8007], ["O", "2i", 0.1712, 0.334, 0.7738], ["O", "2i", 0.1799, 0.6325, 0.5562], ["O", "2i", 0.2853, 0.9825, 0.5013], ["O", "2i", 0.3838, 0.1832, 0.2641], ["O", "2i", 0.4515, 0.5446, 0.2442], ["O", "2i", 0.4844, 0.8288, 0.0172]], "relaxed_in": "r²SCAN", "starting_structure": "a measured one from the Crystallography Open Database"}, "values": {"band_gap_eV": 2.74, "gap_type": "indirect, but nearly direct", "valence_top_at": "zone-boundary point k = (0, 0.5, −0.5)", "conduction_bottom_at": "zone-boundary point k = (0, 0, 0.5)", "least_direct_gap_eV": 2.78, "least_direct_gap_at": "zone-boundary point k = (0, 0, 0.5)", "numerical_error_eV": 0.25, "quasiparticle_weight_at_valence_top": 0.63, "quasiparticle_weight_at_conduction_bottom": 0.77, "gap_between_the_same_states_in_r²SCAN_eV": 1.56, "gap_between_the_same_states_with_bare_exchange_eV": null, "band_gap_with_spin_orbit_eV": 2.68, "least_direct_gap_with_spin_orbit_eV": 2.72}, "ground_state": {"method": "r²SCAN", "program": "our DFT code", "energy_above_hull_meV_per_atom": 22, "band_gap_eV": 1.55, "band_gap_with_spin_orbit_eV": 1.49, "magnetic_order_without_4f_moments": "none"}, "notes_on_the_results": {"notes": ["Other k-points, in another valley or along a flat band, lie so near an edge in energy that whether the gap is direct is too close to tell. Taken at face value, the valence band is about as high at a point near k = (0.11, −0.67, 0.29) as at the zone-boundary point k = (0, 0.5, −0.5), and the conduction band is 0.04 eV higher at a point near k = (0.17, 0, 0.23) than at the zone-boundary point k = (0, 0, 0.5).", "In r²SCAN the valence-band top is at a point near k = (0.15, 0.31, −0.63), where G₀W₀'s band is too near its own top to tell which is higher.", "On 27 k-points, with the screening and the empty bands cut off at 100 eV, G₀W₀'s gap is an unconverged 2.63 eV between the final edge states. Extrapolating the mesh, from 8 and 27 points, changes that by −0.01 eV. Our DFT code's own correction for the incomplete basis, taken from two further runs on that finer mesh, one without it and one with it and with the program's own choice of bands and screening cutoff, changes it by +0.12 eV. An edge lies between the mesh's points, where the correction is interpolated. The numerical error is about ±0.25 eV, mostly from the basis. The basis's share of that error isn't measured for this crystal, but is taken as 40% of the correction, and at least 0.25 eV.", "An edge lies at a k-point that only the coarser mesh has, so the gap with bare exchange isn't given.", "The compact d levels of Cu converge very slowly with the basis in GW, so where they form a band edge, the gap rests on our DFT code's correction for that basis, and may be off by a few tenths of an eV.", "The 4f electrons of Tb are held in the core, so this is the gap between the other bands, and any 4f level inside it is missed.", "The gap with spin–orbit coupling is G₀W₀'s, less the 0.06 eV that the coupling takes from the gap in VASP's r²SCAN on this structure. That is only an estimate. The least direct gap with it is estimated in the same way. The coupling can't be added in our DFT code, since our PAW files with 4f electrons in the core are only scalar-relativistic.", "As is usual, this G₀W₀ takes only the self-energy's diagonal, and linearises the quasiparticle equation. The weights Z are from the runs without the basis correction.", "Our DFT code gives the quasiparticle levels and their correction for the basis, and our own scripts extrapolate them in k-points and interpolate them onto a denser mesh of k-points.", "The remaining notes are on the crystal's structure and ground state.", "r²SCAN binds monovalent Cu in oxides too weakly against divalent Cu and the metal, by about 0.1 eV for each Cu atom in our test against measurement. So it makes Cu₂O unstable against CuO and Cu, though the real one is stable. Tb's filled 4f level can really lie above the anions' bands, and narrow the gap greatly. Tb₂O₃'s measured optical gap is 3.8 eV (quoted by Gillen et al., arXiv:1208.0503), while in our test HSE06 gave 5.1 with Tb's 4f shell frozen."]}, "run_times": {"this_property": ["Our DFT code, G₀W₀@r²SCAN quasiparticle energies with their ground state (24 atoms, 2×2×2 k-mesh, 779 bands, 100 eV screening cutoff): 55 s on 4 vCPUs (Intel Xeon).", "Our DFT code, G₀W₀@r²SCAN quasiparticle energies with their ground state (24 atoms, 3×3×3 k-mesh, 779 bands, 100 eV screening cutoff): 21 s on 60 vCPUs (Intel Xeon).", "Our DFT code, r²SCAN single point with band energies (24 atoms, 36 k-points, bands at 13 k-points): 18 s on 4 vCPUs (Intel Xeon Platinum 8488C).", "Our DFT code, G₀W₀@r²SCAN quasiparticle energies without the basis correction, with their ground state (24 atoms, 3×3×3 k-mesh, 779 bands, 100 eV screening cutoff): 95 s on 4 vCPUs (Intel Xeon).", "Our DFT code, G₀W₀@r²SCAN quasiparticle energies with the basis correction, with their ground state (24 atoms, 3×3×3 k-mesh, 518 bands, 100 eV screening cutoff): 1.7 min on 4 vCPUs (Intel Xeon).", "Together these used 39 vCPU-minutes."]}}